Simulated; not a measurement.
{"material": "amorphous Ge₁₀Se₉₀", "family": "infrared chalcogenide glasses", "design": {"base": "Se", "second": "Ge", "second_percent": 10, "third": null, "third_percent": 0, "fourth": null, "fourth_percent": 0}, "nominal_atomic_percent": {"Ge": 10.0, "Se": 90.0}, "method": "One cell of this glass, which learned potentials quenched from the melt and DFT then relaxed. One cell's values scatter about the glass's. The melts were cooled under a load, which was chosen to bring six trial glasses near their measured densities. So fast a quench leaves more disorder than a real glass has, and the composition may really crystallise or unmix. The cells were relaxed in r²SCAN+rVV10 at one k-point, without spin, first by VASP and then more tightly by our DFT code, which moved this cell's atoms by up to 1.36 Å. The density, the neighbours, the spectrum and HSE06's levels are our DFT code's, of the cells as it left them. The moduli, the formation energy and any dielectric constant are VASP's, of the cells as VASP had left them. A cell counts as relaxed if no force is over 0.15 eV/Å. A learned potential proposes how the ions follow a strain or a field, and directions in which it slides are pinned. That can leave one cell's modulus a fifth too high. The moduli are Voigt's averages, an upper bound. Neighbours are counted within 0.4 Å of the sum of their covalent radii but not across four-membered rings, and their means are over the atoms. The mean bond length averages each kind of bond's median. The formation energy is from the elements' crystals and molecules, whose runs had their own cutoff and k-meshes, with no correction. The electrons' responses are plain r²SCAN's. The spectrum is our DFT code's, of independent electrons on a 2×2×2 mesh, with the empty bands raised by HSE06's shift. Tauc's line is fitted where α is 100,000 to 400,000 per cm. The index is at 1550 nm, from that spectrum alone. The index leaves out the defects' absorption, below the Tauc gap or under 0.25 eV in r²SCAN. From that cut up to the foot of the range of Tauc's fit, or to 0.2 eV above the cut if that is higher, ε₂ is capped by a curve of Tauc's form, (1 − cut/E)², which is scaled to meet the spectrum there, so that ε₂ falls to zero with no step. That shape is a choice. The cut, and the share of ε₂ that the cap keeps, are the whole glass's. A nearly gapless cell's index can be a fifth from the others'. In plain r²SCAN this cell's gap is 1.42 eV at Γ, but 1.30 eV on the spectrum's mesh, so a gap at Γ overstates its band gap.", "check_against_measurements": {"summary": "Against measurements on chalcogenide films and glasses, this method's mean error, and its root-mean-square error in a change, were: density 3% low and 4% (32 cases, and 1 with no value); Young's modulus 14% low and 20% (32 cases); index 7% high and 11% (18 cases); dielectric constant κ 4% high and 24% (8 cases, and 2 with no value); Tauc gap 22% low and 29% (27 cases). Over amorphous materials of all sorts, they were 1% high and 2% for 50 bond lengths, and 1% high and 13% for 53 coordination numbers. Between like materials the Tauc gap did no better than predicting no change. There were too few cases to judge dielectric constant κ. No formation energy or thermal conductivity was compared. The check didn't have the cap on the spectrum, or our DFT code's relaxation, spectra and levels, so the errors with those are untested.", "properties": {"density": {"bar": "met", "least_change_taken_as_resolved": "10%"}, "Young's modulus": {"bar": "missed, with an error in a change of 20%, against a bar of 13% and 44% for predicting no change", "least_change_taken_as_resolved": "22%"}, "refractive index": {"bar": "missed, with an error in a change of 11%, against a bar of 3.5% and 22% for predicting no change", "least_change_taken_as_resolved": "13%"}, "mean bond length": {"bar": "missed, with an error in a change of 2.7% among films, against a bar of 2% and 22% for predicting no change", "least_change_taken_as_resolved": "4%"}, "mean coordination number": {"bar": "missed, with an error in a change of 13% (15% among films), against a bar of 10% and 69% for predicting no change", "least_change_taken_as_resolved": "17%"}}, "failed": {"Tauc gap, between like materials": "an error in a change of 29%, against a bar of 9% and 24% for predicting no change"}}, "atoms_in_the_cell": {"Ge": 10, "Se": 90}, "density_g_per_cm3": 4.115, "youngs_modulus_gpa": null, "mean_coordination": 2.2, "mean_bond_length_angstrom": 2.365, "formation_energy_ev_per_atom": 0.006, "static_dielectric_constant": 7.896, "refractive_index": 2.508, "tauc_gap_ev": 1.704, "bulk_modulus_gpa": null, "shear_modulus_gpa": null, "electronic_dielectric_constant": 6.429, "hse06_gap_between_levels_at_gamma_ev": 2.012, "failures": [], "structure_from_the_learned_potential": {"cubic_cell_side_angstrom": 14.644, "positions_angstrom": {"Ge": [[5.967, 4.58, 0.302], [3.666, 2.456, 9.562], [10.114, 8.953, 3.545], [10.712, 0.754, 11.929], [8.092, 8.089, 6.279], [6.748, 7.669, 13.586], [1.74, 11.498, 0.701], [13.119, 10.285, 2.26], [1.089, 9.969, 8.662], [0.843, 13.293, 7.349]], "Se": [[9.364, 2.086, 13.425], [12.17, 12.161, 11.713], [9.758, 5.553, 8.18], [6.628, 11.253, 9.313], [10.025, 0.914, 0.708], [9.978, 9.49, 5.887], [8.356, 0.365, 9.166], [3.293, 4.564, 2.444], [8.039, 9.493, 14.403], [13.851, 0.382, 7.361], [8.048, 8.005, 2.85], [8.24, 5.948, 12.88], [6.176, 3.624, 7.251], [3.749, 12.812, 1.019], [11.966, 12.677, 5.221], [0.807, 6.985, 12.94], [1.66, 13.239, 9.582], [4.561, 2.167, 6.345], [0.961, 1.876, 1.448], [10.187, 13.144, 12.482], [12.277, 1.414, 3.669], [4.97, 4.541, 4.255], [5.558, 9.351, 8.394], [4.658, 10.144, 13.261], [2.985, 11.335, 9.208], [10.27, 10.008, 9.365], [10.75, 10.745, 2.092], [6.501, 4.337, 12.648], [14.552, 11.112, 6.938], [8.356, 10.435, 10.651], [11.573, 11.96, 9.46], [14.49, 6.775, 7.471], [2.924, 9.498, 1.358], [13.926, 4.265, 4.546], [1.856, 2.118, 3.652], [10.843, 7.046, 14.241], [11.359, 6.749, 9.657], [7.025, 0.342, 12.556], [3.495, 4.906, 11.866], [6.702, 0.173, 1.817], [12.124, 8.861, 13.535], [14.574, 12.187, 2.193], [4.477, 0.683, 8.194], [6.012, 9.284, 6.101], [6.49, 3.002, 3.431], [8.545, 13.739, 0.788], [11.78, 3.446, 7.249], [1.476, 8.979, 11.899], [6.898, 14.134, 5.625], [13.242, 0.036, 14.189], [1.277, 2.579, 9.512], [3.785, 14.406, 13.966], [8.284, 12.2, 5.875], [0.655, 2.211, 7.277], [5.303, 6.831, 0.637], [12.935, 1.412, 12.291], [2.469, 13.647, 5.576], [5.097, 13.605, 12.168], [1.867, 7.789, 8.126], [8.036, 7.136, 8.466], [13.216, 9.093, 4.362], [3.656, 2.547, 11.971], [1.002, 14.524, 4.012], [11.831, 4.989, 13.549], [13.401, 5.764, 9.397], [11.925, 7.394, 3.393], [5.886, 13.557, 3.606], [0.12, 3.946, 0.809], [7.085, 1.669, 10.627], [10.228, 13.203, 6.686], [11.559, 13.861, 3.255], [10.314, 2.654, 3.978], [5.316, 8.401, 11.816], [1.194, 5.304, 11.384], [14.309, 9.762, 10.562], [9.819, 2.505, 6.245], [10.504, 1.209, 9.6], [1.004, 11.912, 13.123], [6.681, 11.293, 13.461], [12.355, 3.944, 0.922], [7.795, 4.085, 1.786], [4.831, 4.516, 8.992], [12.142, 5.265, 5.83], [1.024, 5.796, 4.501], [0.64, 6.779, 2.355], [8.196, 6.414, 4.602], [4.173, 3.138, 0.827], [1.396, 8.893, 3.041], [0.845, 14.208, 13.674], [13.881, 8.952, 0.412]]}}, "structure_relaxed_by_dft": {"cubic_cell_side_angstrom": 14.677, "positions_angstrom": {"Ge": [[6.508, 4.698, 14.365], [3.629, 2.752, 9.073], [10.161, 8.909, 3.524], [10.454, 0.542, 12.219], [8.151, 8.271, 6.229], [6.61, 7.944, 13.149], [1.694, 11.151, 1.182], [13.352, 9.739, 2.459], [0.93, 10.277, 8.798], [0.816, 13.508, 7.209]], "Se": [[9.151, 2.036, 13.599], [11.756, 11.942, 12.073], [9.726, 5.753, 8.393], [6.466, 11.472, 9.084], [9.673, 0.963, 0.956], [10.124, 9.53, 5.827], [8.079, 0.039, 9.577], [3.863, 4.199, 1.757], [7.811, 9.742, 14.166], [13.941, 0.624, 7.209], [7.978, 8.231, 2.86], [8.283, 6.595, 12.143], [6.429, 3.457, 6.916], [3.695, 12.467, 1.5], [12.173, 12.562, 4.945], [0.722, 6.915, 12.643], [1.654, 13.591, 9.448], [4.813, 2.097, 5.898], [1.012, 2.29, 0.861], [9.788, 13.013, 12.787], [12.356, 1.328, 3.712], [5.444, 4.326, 3.641], [5.463, 9.534, 8.162], [4.319, 10.27, 13.412], [2.858, 11.58, 9.345], [10.017, 10.067, 9.41], [11.113, 10.513, 2.039], [7.086, 4.571, 12.05], [14.433, 11.362, 7.04], [8.043, 10.595, 10.558], [11.437, 11.928, 9.758], [14.239, 7.234, 7.528], [3.115, 9.254, 1.878], [13.454, 4.497, 4.369], [2.065, 1.852, 2.891], [10.942, 7.2, 14.152], [11.312, 6.769, 9.942], [6.57, 0.418, 12.936], [3.741, 5.058, 11.522], [6.412, 14.495, 2.493], [12.642, 8.729, 13.75], [0.075, 11.594, 2.864], [4.328, 0.833, 7.868], [6.149, 9.566, 5.93], [7.248, 3.206, 2.76], [8.186, 13.814, 1.092], [11.843, 3.487, 7.504], [1.338, 9.075, 11.979], [7.371, 14.261, 6.164], [12.825, 14.413, 14.647], [1.321, 3.311, 8.629], [3.523, 14.385, 0.163], [8.933, 12.714, 6.987], [0.843, 2.248, 6.6], [5.38, 6.746, 0.104], [12.73, 0.968, 12.603], [2.305, 13.681, 5.267], [4.47, 13.867, 12.749], [1.657, 8.131, 8.074], [8.015, 7.387, 8.454], [13.313, 8.355, 4.375], [3.664, 2.714, 11.493], [0.839, 14.527, 3.668], [11.706, 5.072, 13.469], [13.386, 5.945, 9.369], [11.634, 7.048, 3.393], [6.428, 13.082, 4.331], [14.476, 4.318, 1.097], [6.541, 1.341, 10.766], [11.071, 13.641, 6.682], [11.615, 13.879, 3.054], [10.381, 2.507, 4.233], [4.936, 8.796, 11.675], [1.502, 5.575, 10.925], [14.21, 9.968, 10.714], [9.961, 2.38, 6.513], [10.137, 1.126, 9.93], [0.744, 11.698, 13.72], [6.296, 11.508, 13.498], [12.152, 3.945, 0.797], [8.352, 4.67, 1.257], [5.031, 4.616, 8.43], [11.948, 5.304, 6.014], [1.02, 5.039, 4.948], [1.876, 6.317, 3.225], [8.038, 6.577, 4.558], [5.03, 2.893, 0.201], [2.316, 8.595, 3.95], [0.428, 13.944, 14.485], [14.19, 8.297, 0.768]]}}, "structure_as_vasp_had_left_it": {"cubic_cell_side_angstrom": 14.628, "positions_angstrom": {"Ge": [[5.989, 4.615, 0.241], [3.696, 2.403, 9.547], [10.098, 8.96, 3.574], [10.697, 0.611, 11.865], [8.074, 8.184, 6.295], [6.728, 7.693, 13.468], [1.711, 11.435, 0.707], [13.141, 10.195, 2.288], [1.004, 10.022, 8.686], [0.811, 13.325, 7.367]], "Se": [[9.332, 2.037, 13.272], [12.215, 12.034, 11.738], [9.637, 5.616, 8.257], [6.591, 11.43, 9.205], [10.007, 1.002, 0.647], [10.072, 9.451, 5.935], [8.263, 0.226, 9.143], [3.387, 4.621, 2.392], [7.953, 9.559, 14.339], [13.867, 0.492, 7.191], [7.971, 8.117, 2.895], [8.262, 5.997, 12.775], [6.224, 3.47, 7.226], [3.768, 12.694, 1.024], [12.144, 12.692, 5.002], [0.687, 6.88, 12.841], [1.501, 13.296, 9.65], [4.621, 2.02, 6.304], [1.0, 1.858, 1.519], [10.27, 13.029, 12.612], [12.343, 1.457, 3.588], [4.982, 4.373, 4.293], [5.522, 9.514, 8.311], [4.555, 10.154, 13.172], [2.873, 11.415, 9.268], [10.158, 9.954, 9.432], [10.797, 10.703, 2.066], [6.55, 4.362, 12.565], [14.416, 11.166, 6.979], [8.226, 10.565, 10.623], [11.577, 11.828, 9.487], [14.311, 6.877, 7.507], [2.964, 9.468, 1.427], [13.603, 4.459, 4.473], [1.826, 2.074, 3.752], [10.889, 6.98, 14.277], [11.204, 6.628, 9.836], [7.001, 0.302, 12.53], [3.489, 4.877, 11.813], [6.663, 0.087, 1.766], [12.153, 8.81, 13.597], [14.558, 12.124, 2.208], [4.481, 0.583, 8.231], [6.081, 9.506, 6.032], [6.524, 2.964, 3.326], [8.587, 13.752, 0.789], [11.726, 3.51, 7.36], [1.419, 8.898, 11.903], [7.093, 14.187, 5.635], [13.258, 0.168, 14.137], [1.308, 2.633, 9.382], [3.805, 14.425, 14.081], [8.496, 12.289, 6.003], [0.788, 2.235, 7.113], [5.282, 6.865, 0.539], [12.911, 1.389, 12.156], [2.516, 13.538, 5.643], [4.959, 13.677, 12.162], [1.756, 7.848, 8.083], [7.944, 7.27, 8.503], [13.212, 8.976, 4.366], [3.688, 2.532, 11.974], [1.103, 14.389, 4.024], [11.869, 4.941, 13.515], [13.277, 5.751, 9.405], [11.842, 7.339, 3.4], [6.043, 13.487, 3.657], [0.067, 3.892, 0.928], [7.08, 1.624, 10.592], [10.532, 13.282, 6.584], [11.605, 13.918, 3.081], [10.363, 2.656, 4.033], [5.266, 8.446, 11.721], [1.194, 5.24, 11.26], [14.226, 9.715, 10.596], [9.865, 2.429, 6.281], [10.471, 0.975, 9.527], [0.961, 11.879, 13.104], [6.567, 11.316, 13.405], [12.246, 3.767, 0.849], [7.807, 4.226, 1.771], [4.852, 4.433, 8.907], [11.913, 5.363, 5.916], [0.936, 5.69, 4.672], [0.782, 6.764, 2.55], [8.073, 6.488, 4.619], [4.194, 3.157, 0.785], [1.686, 8.858, 3.271], [0.85, 14.193, 13.662], [13.947, 8.874, 0.455]]}}, "notes_on_the_results": {"why_null": "Values of youngs_modulus_gpa, bulk_modulus_gpa and shear_modulus_gpa that aren't known to be sound are left out."}, "run_times": ["melt and quench on a learned NEP in LAMMPS, and an anneal on PET-MAD-S 1.6, 6 runs (100 atoms): 751 to 1,161 s each on 4 vCPUs (AMD EPYC, Intel Xeon).", "r²SCAN+rVV10 relaxation in our DFT code, 6 runs (100 atoms): 108 to 441 s each on 8 vCPUs (AMD EPYC, Intel Xeon).", "r²SCAN optical spectrum and HSE06 levels in our DFT code, 6 runs (100 atoms): 125 to 160 s each on 16 vCPUs (AMD EPYC, Intel Xeon)."]}